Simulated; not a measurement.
{"formula": "Hf4Bi2SbAs", "space_group": "P-3m1", "property": "Mössbauer parameters", "of": {"nucleus": "121Sb"}, "method": {"name": "r²SCAN", "program": "dft", "known_error": "In our tests its isomer shifts missed 16 measured ones by 0.5 mm/s on average, and its quadrupole couplings missed 83 measured ones of various elements, three of them Sb's, by 10% in the median."}, "notes": ["The parameters are for atoms at rest. Velocities are for the γ ray of 37.13 keV. The coupling is eQVzz, for the ground level's tabulated quadrupole moment Q of −543 mb (Stone, IAEA, INDC(NDS)-0833, 2021).", "The isomer shift is against InSb, from the density at the nucleus by a straight line that is fitted to the measured shifts of 16 sites. In our tests that line put InSb itself at +0.47 mm/s, and not at zero. How well it ranks similar crystals hasn't been tested.", "Spin–orbit coupling is left out, which can move the gradients at and beside Hf, Bi and Sb. In our tests it moved some heavy elements' by next to nothing, and Bi's in Bi₂Se₃ by over half."], "structure": {"cell": {"a": 4.03, "c": 13.49}, "sites": [["Hf", "2d", "1/3", "2/3", 0.12], ["Hf", "2d", "1/3", "2/3", 0.4027], ["Bi", "2d", "1/3", "2/3", 0.7412], ["Sb", "1a", 0, 0, 0], ["As", "1b", 0, 0, 0.5]], "relaxed_in": "r²SCAN", "starting_structure": "a calculated one from the Open Quantum Materials Database"}, "values": {"sites": {"Sb": {"isomer_shift_mm_per_s": 2.07, "quadrupole_coupling_mm_per_s": -1.2, "Vzz_1e21_V_per_m2": 2.73, "asymmetry": 0, "Vzz_axis": "along c"}}}, "ground_state": {"method": "r²SCAN", "program": "dft", "energy_above_hull_meV_per_atom": 52, "magnetic_order": "none"}, "notes_on_the_results": {"notes": ["By Löwdin's projections, Sb's valence shell holds 1.46 s and 3.77 p electrons, of which the p orbital along the axis of Vzz holds 1.25 electrons, and the two across it 1.26 each on average. These counts move charge from anions to cations, so they compare only between sites with like neighbours, and to about 0.03 electron. In our tests an imbalance of under 0.2 electron followed the gradient poorly. In a few test crystals an s electron was worth about −19 mm/s of shift, and a p electron +1."]}, "run_times": {"this_property": ["r²SCAN single point with electric field gradients, 2 runs (8 atoms): 15 s (1,215 k-points) and 25 s (2,178 k-points) on 16 vCPUs (AMD EPYC).", "r²SCAN single point (8 atoms, 576 k-points): 36 s on 4 vCPUs (AMD EPYC).", "Together these used 13 vCPU-minutes."]}}